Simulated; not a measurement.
{"formula": "NdScO3", "space_group": "Pnma", "property": "the gap in a hybrid whose exact exchange follows the crystal's screening at every distance", "method": {"name": "a range-separated dielectric-dependent hybrid, starting from the crystal as relaxed in r²SCAN", "program": "dft", "run_in": "DD-RSH-CAM", "in_general": "DD-RSH-CAM (Chen et al., 2018, Phys. Rev. Materials 2, 073803) has full exact exchange at short range, and at long range a share 1/ε∞, by r²SCAN. Elements beyond Ni bring spin–orbit coupling, except beside some lanthanides. Zero-point motion is omitted. On 37 semiconductors without O or Cu, at measured cells, its mean error was 0.16 eV, and plain HSE06's 0.22. Many oxides' gaps are 0.5 to 1 eV too wide. The DFT code gives the permittivity, the screening and the levels. Our own scripts fit the range, and find the band edges, taking levels between the k-mesh's points from a like hybrid of shorter range.", "caveats": ["Our PAW files hold the 4f electrons of Nd in the core, as those of a trivalent ion, so its 4f moments and levels are left out unless a method treats that shell by name."]}, "notes": ["The DFT code calculated the crystal as relaxed in r²SCAN, with no atom moved, and made its orbitals self-consistent in the dielectric-dependent hybrid DD-RSH-CAM. Here its share of exact exchange falls from 100% at short range to 22.1% at long range, and the rest is PBE's. The share is half way down when two electrons are 0.34 Å apart.", "The 4f electrons of Nd are held in the core, so this is the gap between the other bands, and any 4f level inside it is missed. The hybrid's stated error wasn't measured on such crystals.", "The DFT code can't include spin–orbit coupling with that core."], "structure": {"cell": {"a": 5.8, "b": 8.02, "c": 5.579}, "sites": [["Nd", "4c", 0.0562, 0.25, 0.4844], ["Sc", "4a", 0, 0, 0], ["O", "4c", 0.4602, 0.25, 0.6081], ["O", "8d", 0.2002, 0.5572, 0.6991]], "relaxed_in": "r²SCAN", "starting_structure": "a measured one from the Crystallography Open Database"}, "values": {"band_gap_by_DD-RSH-CAM_in_eV": 7.46, "excess_of_the_least_direct_gap_over_the_band_gap_by_DD-RSH-CAM_in_eV": 0.03, "electronic_permittivity_by_r²SCAN": 4.53, "inverse_range_of_the_screening_in_Å⁻¹": 1.42}, "notes_on_the_results": {"notes": ["The share at long range is the inverse of the electronic permittivity, which by perturbation theory in r²SCAN is 4.53, the mean of the principal values 4.39, 4.57 and 4.62.", "The inverse range, μ = 1.42 Å⁻¹, is fitted to the screening, as calculated at 1072 wavevectors in the random-phase approximation on r²SCAN's bands.", "Band gap in DD-RSH-CAM, without spin–orbit coupling: 7.46 eV, indirect, from Γ to the zone-boundary point k = (0, 0.5, 0.5). The least direct gap is 7.49 eV, at Γ. Here k is in the reciprocal axes of the conventional cell."]}, "run_times": {"this_calculation": ["r²SCAN DFPT permittivity and Born charges with their ground state (20 atoms, 36 k-points, 144-point k-mesh for the field's response in a reduced basis): 1.9 min on 16 vCPUs (AMD EPYC).", "RPA@r²SCAN dielectric matrix at one q-point with its ground state (20 atoms, 2 k-points, 1,083 empty bands, 150 eV screening cutoff): 14 s on 16 vCPUs (AMD EPYC).", "DD-RSH-CAM single point (20 atoms, 24 k-points): 28 s on 16 vCPUs (AMD EPYC).", "DD-RSH-CAM's screened stand-in single point with band energies (20 atoms, 24 k-points, bands at 6 k-points): 2.1 min on 16 vCPUs (AMD EPYC).", "Together these used 74 vCPU-minutes."]}}